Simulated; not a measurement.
{"formula": "CdZn3Te4", "space_group": "P-43m", "property": "point defect", "of": {"defect": "Te vacancy"}, "method": {"name": "DD-RSH-CAM supercell at one k-point, with the atoms held where r²SCAN+rVV10 left them after a search in PBEsol, and corrected for its size", "program": "VASP 6.6.1, with our DFT code for the band gap and the permittivities, and pydefect 0.10.1 for the correction", "known_error": "Seven anion vacancies' levels were 0.2 eV from measured ones on average."}, "notes": ["Charges from +2 to −4 were calculated, in a supercell of 48 atoms whose images lie 10.7 Å apart. There, at one mean-value k-point, away from Γ, VASP relaxed 20 defect structures with PBEsol, and then, with r²SCAN+rVV10, the best at each charge that the defect held. A relaxation stops, often at its first step in the second functional, once it is predicted to gain under 4 meV more in the first or 8 meV in the second, and that gain is counted. One that runs out of steps may have up to 50 meV left. The size correction (after Kumagai and Oba) uses a static permittivity of 10.5.", "VASP then ran DD-RSH-CAM on seven of the defect's structures and on the perfect cell, with the atoms held. Those are the states that were stable in r²SCAN or might become so, and the hybrid hasn't tested any other charge. The valence-band top is the perfect cell's highest level, moved by r²SCAN's step from its k-point to the true top, and the gap of 2.5 eV is DD-RSH-CAM's by our DFT code. These values leave out spin–orbit coupling, which narrows the ground state's gap by 0.27 eV. DD-RSH-CAM's share of exact exchange falls from 100% at short range to 13% at long range, which is the inverse of the crystal's electronic permittivity, and is half way between at 0.4 Å.", "Only the nearest neighbours are listed, so longer bonds may be left out.", "The remaining notes are on the crystal's structure and ground state.", "The gap in r²SCAN+rVV10 is typically 20 to 30% too narrow, by our tests.", "With spin–orbit coupling a gap in r²SCAN+rVV10 is usually too narrow, so it needn't be nearer the real one than the gap without."], "structure": {"cell": {"a": 6.192}, "sites": [["Cd", "1a", 0, 0, 0], ["Zn", "3c", 0, 0.5, 0.5], ["Te", "4e", 0.2598, 0.2598, 0.2598]], "relaxed_in": "r²SCAN+rVV10", "starting_structure": "an ordered model of a disordered alloy, made by putting other elements into a structure from the Materials Project or the Crystallography Open Database and relaxing it with the learned potential PET-OMat"}, "values": {"host_band_gap_eV": 2.5, "stable_charges": [2, 0, -2], "transition_levels": [{"charges": "+2/0", "above_valence_band_eV": 0.96, "below_conduction_band_eV": 1.54}, {"charges": "0/-2", "above_valence_band_eV": 1.84, "below_conduction_band_eV": 0.66}]}, "ground_state": {"method": "r²SCAN+rVV10", "program": "our DFT code", "energy_above_hull_meV_per_atom": 11, "magnetic_order": "none"}, "notes_on_the_results": {"notes": ["As the Fermi level rises through the gap, the defect's charge goes from +2 to 0, then −2. (+2/0) lies 0.96 eV above the valence-band top and 1.54 eV below the conduction-band bottom. It takes more than one electron at once (negative U), and there the charge +1 lies 0.38 eV higher. (0/−2) lies 1.84 eV above the valence-band top and 0.66 eV below the conduction-band bottom. It takes more than one electron at once (negative U), and there the charge −1 lies 0.16 eV higher.", "Counting from the valence-band top, the study from r²SCAN+rVV10's energies, in HSE06's gap of 2.0 eV, has (+2/0) at 0.73 eV; (0/−2) at 1.53 eV. That puts (+2/0) 1.31 eV and (0/−2) 0.51 eV below HSE06's conduction-band bottom.", "At a charge of +2, its 3 nearest Zn (at first 2.65 Å away) move about 0.65 Å outwards, and its nearest Cd (at first 2.79 Å away) moves about 0.5 Å outwards. At a charge of 0, one Cd atom nearby moves 1.2 Å towards the site, and then has 1 Zn at 2.64 Å and 2 Te at 3.00 Å. At a charge of −2, one Cd atom nearby moves 1.4 Å towards the site, and then has 2 Zn at 2.62 to 3.17 Å and 2 Te at 3.10 Å."]}, "run_times": {"this_property": ["Our DFT code, r²SCAN DFPT permittivity and Born charges with their ground state (8 atoms, 54 k-points, 6×6×6 k-mesh for the density and further k-points of its own for the field's response): 38 s on 4 vCPUs (AMD EPYC).", "Our DFT code, RPA@r²SCAN dielectric matrix at one q-point with its ground state (8 atoms, 4 k-points, 990 empty bands, 150 eV screening cutoff): 32 s on 16 vCPUs (Intel Xeon).", "Our DFT code, DD-RSH-CAM single point (8 atoms, 54 k-points): 20 s on 16 vCPUs (Intel Xeon 6975P-C).", "Our DFT code, DD-RSH-CAM's screened stand-in single point with band energies (8 atoms, 54 k-points, bands at 1 k-point): 28 s on 16 vCPUs (AMD EPYC).", "Our DFT code, r²SCAN single point, 2 runs (8 atoms): 6 s (54 k-points) and 10 s (256 k-points) on 4 vCPUs (AMD EPYC).", "Our DFT code, r²SCAN single point with band energies, 3 runs (8 atoms): from 6 s (5×5×5 k-mesh, bands at 4 k-points) to 10 s (54 k-points, bands at 19 k-points) on 4 vCPUs (AMD EPYC), summing to 25 s.", "Our DFT code, HSE06 single point with band energies (8 atoms, 54 k-points, bands at 1 k-point): 18 s on 16 vCPUs (AMD EPYC).", "Our DFT code, r²SCAN DFPT Γ-point phonons, permittivity and Born charges with their ground state (8 atoms, 54 k-points, 6×6×6 k-mesh for the density and further k-points of its own for the field's response): 75 s on 4 vCPUs (AMD EPYC).", "pydefect, finite-size charge corrections, 29 runs: 1 to 4 s each on 4 vCPUs (AMD EPYC), summing to 67 s.", "Its runs, timed or not, include those on the perfect crystal, and the semilocal search for the defect's structures."]}}